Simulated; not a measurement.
{"formula": "ScHf7", "space_group": "Immm", "property": "orbital make-up of the electronic states", "method": {"name": "r²SCAN, with Löwdin's projections of the states", "program": "our DFT code", "known_error": "In our tests on 61 crystals, our DFT code and VASP agreed within 0.05 eV on a centre and 1 point on a share nine times in ten, but another choice of orbitals often changes a share by 10 to 60% of itself, and typically moves a centre by 0.1 eV, or by 0.3 for an early metal's d and 0.7 for a metal's p."}, "notes": ["Our DFT code projects the states on free atoms' orbitals, made orthogonal by Löwdin's method, and our own script averages over energy, so counts and shares are approximate.", "A shell's centre is the mean energy of the middle 80% of its filled states, over all its element's atoms, and its marks are the means around their 10% and 90% points. Its count includes its share of the bonds, so a formally empty shell has one too.", "Energies are from the Fermi level, and states are counted down to −17 eV. A shell may have gaps between its marks, so its centre is a mean and needn't be a level. Weight in a distant band can pull a mark far out, and the centre too.", "Densities of states are of both spins, and are converged to about 5%, except beside narrow peaks and in dips. Those at the Fermi level are averaged over about 0.1 eV, so beside a steep edge they take in its tail.", "The rest of the states lies in shells that aren't named, such as most elements' outer s, or in no orbital, as between the atoms. Most metals' empty p shells aren't projected on, so their neighbours' counts and shares take in part of that weight.", "The d shell of Sc is wide enough to take in part of the neighbours' states, so its weight in the filled states and at the Fermi level can be too high.", "These states are calculated without spin–orbit coupling, which would split Hf 5d."], "structure": {"cell": {"a": 3.123, "b": 9.794, "c": 11.865}, "sites": [["Sc", "2a", 0, 0, 0], ["Hf", "2d", 0.5, 0, 0.5], ["Hf", "4j", 0.5, 0, 0.2473], ["Hf", "8l", 0, 0.2301, 0.369]], "relaxed_in": "r²SCAN", "starting_structure": "a calculated one from the Alexandria database"}, "values": {"filled_shells": {"Sc 3d": {"electrons_per_atom": 1.7, "centre_eV": -1.15, "lower_mark_eV": -2.9, "upper_mark_eV": -0.3}, "Hf 5d": {"electrons_per_atom": 3.1, "centre_eV": -1.63, "lower_mark_eV": -3.3, "upper_mark_eV": -0.5}}, "states_at_the_fermi_level_per_eV_per_atom": 0.44, "mean_states_per_eV_per_atom_in_ranges_from_the_fermi_level": {"−1.5 to 0 eV": 1.1, "−0.3 to 0 eV": 0.54, "0 to 0.3 eV": 0.62, "0 to 1.5 eV": 1.21}, "shares_at_the_fermi_level_percent": {"Hf 5d": 70, "Sc 3d": 13, "the rest": 18}, "states_at_the_fermi_level_per_eV_per_atom_of_its_element": {"Sc 3d": 0.44, "Hf 5d": 0.35}}, "ground_state": {"method": "r²SCAN", "program": "our DFT code", "energy_above_hull_meV_per_atom": 25, "magnetic_order": "none"}, "notes_on_the_results": {"notes": ["Within 1.5 eV of the Fermi level the density of states, per eV and atom and averaged over about 0.1 eV, is highest (1.55) at the upper end of that range. Within 1.5 eV of the Fermi level it is lowest (0.44) at the Fermi level."]}, "run_times": {"this_property": ["Our DFT code, r²SCAN single point with density of states (8 atoms, 12×12×12 k-mesh, 22×22×22 k-mesh for the density of states): 2.0 min on 16 vCPUs (AMD EPYC)."]}}